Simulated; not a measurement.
{"formula": "GeSb2Te4", "space_group": "R-3m", "property": "Seebeck coefficient against doping and temperature", "of": {"carriers": "electrons"}, "method": {"name": "Boltzmann equation at a constant relaxation time, on r²SCAN's bands with spin–orbit coupling and without rVV10", "program": "The DFT code and BoltzTraP2 26.3.1", "known_error": "In our tests on six undoped semimetals at 300 K, it had the wrong sign in four, and missed the measured coefficients by 9 to 177 μV/K. In our tests on 18 doped crystals with gaps under 1 eV in r²SCAN, it missed 76 measured coefficients by 24 μV/K in the median, and nine in ten by under 100. Our checks add no k-points between the lines that a note describes, so a value can occasionally be off by several times what they show, above all where many bands cross near an edge, as in a supercell."}, "notes": ["The undoped values hang on the gap, and the coefficient above all on the assumption that electrons and holes have the same relaxation time.", "Each mass is that of one parabolic band with as many electrons and the same conductivity or Seebeck coefficient. Those are of the electrons alone, and count the undoped crystal's own among them.", "The values without an axis are for grains of all orientations side by side.", "While one sign of carrier conducts, the coefficient depends on how the relaxation time changes with energy, and not on its length. The second set of values has scattering in proportion to the density of states, which in doped crystals missed measurements by more, nearly always falling short, and sometimes had the wrong sign.", "Doping only moves the Fermi level in the static crystal's bands, which is crude at 10²¹ per cm³. Phonon drag and polarons are left out, and whether the crystal can be so doped or so heated isn't calculated.", "The remaining notes are on the crystal's structure and ground state.", "Without spin–orbit coupling, a narrow gap in r²SCAN+rVV10 of a compound of Sb, Te, Hg or Tl can be too wide as well as too narrow.", "With spin–orbit coupling a gap in r²SCAN+rVV10 is usually too narrow, so it needn't be nearer the real one than the gap without."], "caution": "Some of these results are doubtful; see the notes after them.", "structure": {"cell": {"a": 4.26, "c": 41.376}, "sites": [["Ge", "3a", 0, 0, 0], ["Sb", "6c", 0, 0, 0.4224], ["Te", "6c", 0, 0, 0.1302], ["Te", "6c", 0, 0, 0.2928]], "relaxed_in": "r²SCAN+rVV10", "starting_structure": "a calculated one from the Alexandria database"}, "values": {"net_doping_per_cm3": [1e+18, 1e+19, 1e+20, 1e+21], "seebeck_coefficient_microvolt_per_K": {"300 K": [null, -146, -74, -64], "600 K": [23, -140, -148, -108], "900 K": [31, -23, -199, -140]}, "seebeck_coefficient_with_scattering_by_density_of_states_microvolt_per_K": {"300 K": [null, null, -9, 2], "600 K": [20, 11, -7, -2], "900 K": [14, 13, null, -11]}, "seebeck_coefficient_by_axis_microvolt_per_K": {"a": {"300 K": [null, -144, -73, -58], "600 K": [9, -144, -144, -98], "900 K": [12, -38, -191, -127]}, "c": {"300 K": [null, -201, -93, -96], "600 K": [185, -92, -202, -159], "900 K": [151, 83, -266, -199]}}, "conductivity_over_relaxation_time_1e18_per_ohm_m_s": {"300 K": [null, 1.7, 9.3, 78], "600 K": [1.4, 1.7, 8.9, 74], "900 K": [4.2, 4.2, 8.9, 70]}, "conductivity_over_relaxation_time_by_axis_1e18_per_ohm_m_s": {"a": {"300 K": [null, 2.5, 13, 100], "600 K": [1.9, 2.4, 12, 93], "900 K": [5.5, 5.6, 12, 85]}, "c": {"300 K": [null, 0.24, 1.9, 35], "600 K": [0.34, 0.35, 2.1, 37], "900 K": [1.7, 1.6, 2.9, 38]}}, "undoped_seebeck_coefficient_microvolt_per_K": {"300 K": 17, "600 K": 49, "900 K": 37}, "undoped_seebeck_coefficient_with_scattering_by_density_of_states_microvolt_per_K": {"300 K": 41, "600 K": 21, "900 K": 14}, "undoped_seebeck_coefficient_by_axis_microvolt_per_K": {"a": {"300 K": null, "600 K": 33, "900 K": 18}, "c": {"300 K": null, "600 K": 217, "900 K": 158}}, "undoped_conductivity_over_relaxation_time_1e18_per_ohm_m_s": {"300 K": null, "600 K": 1.4, "900 K": 4.2}, "undoped_conductivity_over_relaxation_time_by_axis_1e18_per_ohm_m_s": {"a": {"300 K": null, "600 K": 1.9, "900 K": 5.5}, "c": {"300 K": null, "600 K": 0.36, "900 K": 1.7}}, "undoped_carriers_of_each_sign_per_cm3": {"300 K": 3.5e+17, "600 K": 4.8e+18, "900 K": 2.1e+19}, "fermi_level_above_the_conduction_band_bottom_eV": {"300 K": [0.01, 0.08, 0.2, 0.47], "600 K": [-0.02, 0.03, 0.17, 0.45], "900 K": [-0.02, 0.0, 0.13, 0.41]}, "conductivity_mass_in_electron_masses": {"300 K": [null, 0.16, 0.3, 0.36], "600 K": [0.22, 0.23, 0.32, 0.38], "900 K": [0.3, 0.3, 0.34, 0.4]}, "seebeck_mass_in_electron_masses": {"300 K": [null, 0.28, 0.55, 2.2], "600 K": [0.38, 0.42, 0.66, 2.0], "900 K": [0.71, 0.72, 0.91, 1.8]}, "highest_power_factor_over_relaxation_time_1e10_W_per_m_K2_s": {"300 K": null, "600 K": 87, "900 K": 140}, "doping_at_that_power_factor_per_cm3": {"300 K": null, "600 K": 1e+21, "900 K": 1e+21}, "seebeck_coefficient_at_that_power_factor_microvolt_per_K": {"300 K": null, "600 K": -108, "900 K": -140}, "with_a_coefficient_of_at_least_100_microvolt_per_K": {"highest_power_factor_over_relaxation_time_1e10_W_per_m_K2_s": {"300 K": null}, "doping_at_that_power_factor_per_cm3": {"300 K": null}, "seebeck_coefficient_at_that_power_factor_microvolt_per_K": {"300 K": null}}, "gap_of_these_bands_eV": 0.03}, "ground_state": {"method": "r²SCAN+rVV10", "program": "dft", "energy_above_hull_meV_per_atom": 8, "magnetic_order": "none"}, "notes_on_the_results": {"notes": ["The undoped crystal's own electrons and holes change the coefficient by 10 μV/K or more up to 10¹⁸ per cm³ at 300 K, up to 10¹⁹ at 600 K and up to 10²⁰ at 900 K, and the second set's often at heavier doping and lower temperature too. Those values, of which some even have their sign reversed, hang on the gap, and on giving electrons and holes the same relaxation time. r²SCAN usually makes a gap too narrow. HSE06 gives these bands a gap of 0.21 eV.", "The bands have a gap of 0.03 eV, against a gap of 0.33 eV without spin–orbit coupling. A narrow gap or an overlap can change much with the method, and these results with it.", "The sums count the calculated bands' states within 1.2 eV of the band edges, with BoltzTraP2's limit on the Fermi function's argument (fd._FD_XMAX) set to 60. For the second set, our script finds the mean squared velocity at each energy in bins of 0.005 meV, on up to eight randomly shifted k-meshes.", "BoltzTraP2 interpolated the bands from 2,541 k-points that symmetry leaves distinct, and misses further points near the edges by about 1 meV. The crystal's lattice planes lie up to 13.8 Å apart, so each k-point near a band edge was put on a line of 16 across the zone, at right angles to those planes. As a check, the sums were repeated with lines of half as many, and with a Fourier series that is smoother from one line to the next, and on a coarser mesh of the interpolated bands, each time with other random shifts. That changes the given tables of Seebeck coefficients and conductivities by 5% or less, with a coefficient's size taken as at least 86 μV/K and at most 500. Any that it changes by over 5%, or doesn't give, is null, as is an axis's coefficient wherever its conductivity is. So is any mass or power factor that rests on one, or itself changes by over 10%, or whose best doping isn't settled.", "The highest power factor is sought among the dopings of 10¹⁷ to 10²¹ per cm³ that give the coefficient the carriers' own sign, and leave the Fermi level within 0.5 eV of the gap. At 600 and 900 K it is still rising at one of those limits."]}, "run_times": {"this_property": ["r²SCAN single point, 2 runs (7 atoms): 3 s (49 k-points) and 8 s (196 k-points) on 4 vCPUs.", "r²SCAN single point with band energies, 3 runs (7 atoms, 121 k-points): from 10 s (bands at 49 k-points) to 27 s (bands at 89 k-points) on 4 vCPUs, summing to 50 s.", "r²SCAN+SOC single point with band energies, 4 runs (7 atoms, 100 k-points): from 33 s (bands at 58 k-points) to 1.7 min (bands at 142 k-points) on 16 vCPUs, summing to 4.5 min.", "r²SCAN+SOC single point with band energies, 9 runs (7 atoms, 100 k-points): from 11 min to 25 min (both of those: bands at 247 k-points) on 4 vCPUs (Intel Xeon), summing to 2.8 h.", "BoltzTraP2, band interpolation and Boltzmann transport, 4 runs (7 atoms, 8 bands): from 29 s (1,289 irreducible k-points) to 85 s (2,541 irreducible k-points) on 4 vCPUs (Intel Xeon), summing to 3.8 min.", "Together these used 13 vCPU-hours."]}}